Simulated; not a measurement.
{"formula": "Fe2WO6", "space_group": "Pbcn", "property": "lattice thermal conductivity", "of": {"temperature_K": 600}, "method": {"name": "the phonons' Boltzmann equation with three-phonon, four-phonon and isotope scattering but none by spins, and wave-like tunnelling between branches, on forces from r²SCAN+U", "program": "The DFT code, phono3py 4.13 and FourPhonon 1.3, with our own scripts for the force constants", "known_error": "In our test of r²SCAN near 300 K on 7 crystals with such strongly damped phonons, it was typically a factor of 1.4 from the measured value, and mostly too low. None of those was a metal or a magnet, or held hydrogen."}, "notes": ["The conductivity is a mean over directions, for the perfect lattice as it is at 0 K, whether or not that survives to this temperature.", "The force constants were fitted to the forces in 40 randomly displaced supercells, with Born charges found by perturbation theory with PBEsol+U, on the crystal as relaxed in that, with a U of 3.5 eV on Fe and 6.2 eV on W.", "The forces are those of the antiferromagnetic state that was calculated, at 0 K. Heat that the spins carry is left out, and so is their scattering of phonons. That scattering would lower the lattice's part, above all where the spins are disordered. In our test at 300 K, MnF₂, MnO and MnTe, and NiO and Fe₂O₃ with a U, came out at 0.7 to 1.4 times their measured conductivities, but Cr₂O₃ at 3.4 times.", "The strongest bonds set the cubic forces' share, which says little of a loosely held atom.", "The carriers' medians are weighted by the heat that each mode carries, and that of the free path needn't be the product of the other two. These medians follow whichever modes still carry the heat, so more scattering can raise them.", "Branches are counted from the lowest at each wavevector.", "The phonons' mesh has 147 wavevectors, and a listed mode's share of the heat is that of all its equivalent wavevectors together. The modes nearest Γ also stand for the longer waves that the mesh misses, so their shares, and those of the lowest frequencies, depend on the mesh.", "Tunnelling between branches is in the conductivity, and is left out of the shares of the heat and of the medians.", "An element's sites are numbered in the order in which the structure lists them.", "The heat capacity and the diffusivity too are the vibrations' alone.", "Wavevectors q are in the reciprocal axes of the conventional cell.", "The values leave out spin–orbit coupling.", "The remaining notes are on the crystal's structure and ground state.", "In our tests on oxides, the gap in r²SCAN with a U missed measured ones by 0.5 eV on average, and was about as often too wide as too narrow.", "r²SCAN+U can choose the wrong magnetic order, or give one to a crystal that really has none."], "caution": "Some of these results are doubtful; see the notes after them.", "structure": {"cell": {"a": 4.576, "b": 16.739, "c": 4.977}, "sites": [["Fe", "4c", 0, 0.0554, 0.25], ["Fe", "4c", 0, 0.7247, 0.25], ["W", "4c", 0, 0.3858, 0.25], ["O", "8d", 0.2237, 0.2975, 0.0829], ["O", "8d", 0.2269, 0.3739, 0.5689], ["O", "8d", 0.2379, 0.0412, 0.5952]], "relaxed_in": "r²SCAN+U (U = 2.5 eV on Fe and 3 eV on W)", "starting_structure": "a measured one from the Crystallography Open Database"}, "values": {"conductivity_W_per_m_K": 2.7, "conductivity_by_axis_W_per_m_K": {"a": 2.7, "b": 2.1, "c": 3.4}, "isotopically_pure_conductivity_W_per_m_K": 2.7, "conductivity_in_100_nm_grains_W_per_m_K": 2.4, "conductivity_by_axis_within_one_100_nm_grain_W_per_m_K": {"a": 2.4, "b": 1.7, "c": 2.9}, "frequency_below_which_heat_is_carried_in_100_nm_grains_cm-1": {"50%": 75, "90%": 266}, "percent_of_heat_by_the_lowest_three_branches_in_100_nm_grains": 40, "lattice_thermal_diffusivity_mm2_per_s": 0.75, "isochoric_heat_capacity_MJ_per_m3_K": 3.6, "heat_carriers": {"median_free_path_nm": 16, "median_speed_km_per_s": 3.0, "median_lifetime_ps": 3.6, "percent_of_heat_capacity_that_carries_half_the_heat": 0.38}, "frequency_below_which_heat_is_carried_cm-1": {"50%": 67, "90%": 229}, "percent_of_heat_by_frequency_cm-1": {"0 to 50": 37, "50 to 100": 37, "100 to 150": 10, "150 to 200": 5, "200 to 250": 3, "250 to 300": 3, "300 to 350": 2, "over 350": 5}, "percent_of_heat_by_branch": {"1": 19, "2": 20, "3": 5, "4": 18, "5": 6, "6": 1, "7 to 108": 31}, "modes_that_carry_the_most_heat": [{"branch": 4, "at": "q = (0, 1/3, 0)", "equivalent_wavevectors": 2, "frequency_cm-1": 44, "speed_km_per_s": 6.6, "lifetime_ps": 11, "percent_of_heat": 4.8}, {"branch": 4, "at": "q = (0, 0, 1/7)", "equivalent_wavevectors": 2, "frequency_cm-1": 67, "speed_km_per_s": 6.5, "lifetime_ps": 6.5, "percent_of_heat": 4.6}, {"branch": 2, "at": "q = (0, 1/3, 0)", "equivalent_wavevectors": 2, "frequency_cm-1": 24, "speed_km_per_s": 3.6, "lifetime_ps": 30, "percent_of_heat": 4.0}, {"branch": 4, "at": "q = (1/7, 0, 0)", "equivalent_wavevectors": 2, "frequency_cm-1": 64, "speed_km_per_s": 5.7, "lifetime_ps": 6.4, "percent_of_heat": 3.9}, {"branch": 5, "at": "q = (0, 1/3, 1/7)", "equivalent_wavevectors": 4, "frequency_cm-1": 79, "speed_km_per_s": 6.2, "lifetime_ps": 3.4, "percent_of_heat": 3.4}, {"branch": 1, "at": "q = (0, 1/3, 1/7)", "equivalent_wavevectors": 4, "frequency_cm-1": 42, "speed_km_per_s": 3.3, "lifetime_ps": 11, "percent_of_heat": 3.3}, {"branch": 1, "at": "q = (1/7, 1/3, 0)", "equivalent_wavevectors": 4, "frequency_cm-1": 38, "speed_km_per_s": 2.9, "lifetime_ps": 13, "percent_of_heat": 3.2}, {"branch": 1, "at": "q = (0, 0, 1/7)", "equivalent_wavevectors": 2, "frequency_cm-1": 34, "speed_km_per_s": 3.5, "lifetime_ps": 16, "percent_of_heat": 3.1}], "heat_capacity_weighted_anharmonic_linewidth_percent_of_frequency": 6.0, "cubic_forces_at_classical_thermal_displacements_percent_of_harmonic": 21, "four_phonon_percent_of_heat_carrying_phonons_scattering": 12, "tunnelling_percent_of_conductivity": 34}, "ground_state": {"method": "r²SCAN+U", "program": "dft", "energy_above_hull_meV_per_atom": 10, "magnetic_order": "antiferromagnetic"}, "notes_on_the_results": {"notes": ["The conductivity would be 9% higher without four-phonon scattering, and unchanged in the relaxation-time approximation.", "Our own correction for the longest sound waves, which phono3py's mesh samples poorly, gives 13% of the conductivity.", "The grains' walls are taken to scatter every phonon. The conductivity in grains includes 0.91 W/(m K) of tunnelling, which was calculated again with the walls' scattering added to the modes' widths. The values by axis within one grain include tunnelling.", "Tunnelling isn't calculated again for the mean values without four-phonon scattering and with one isotope of each element, but is held at 0.91 W/(m K).", "By the fitted force constants, the lowest optical mode at Γ is 41 cm⁻¹, moving the atoms mostly along a, with 66% of its kinetic energy on W and 25% on Fe (20% on Fe1); and the lowest mode of the waves that double the cell, at q = (0, 1/2, 0), is 29 cm⁻¹, moving the atoms mostly along a, with 54% of its kinetic energy on W, 27% on Fe (16% on Fe1 and 11% on Fe2) and 19% on O. Under 40 cm⁻¹ the fit can be off by tens of cm⁻¹, and can hide a weak instability. A mode can be low because its atoms are heavy, so these shares needn't show which atom is held most loosely.", "At 600 K its phonons are strongly damped. Heat then also shifts their frequencies, which is left out, and can change the value by a third or more.", "A separate calculation of its harmonic spectrum, by frozen waves, found no imaginary mode at its own wavevectors."]}, "run_times": {"this_property": ["Drawing of randomly displaced supercells: 4 s on 4 vCPUs (AMD EPYC).", "r²SCAN+U single point, 44 runs (spin-polarised): from 20 s (108 atoms, 4 k-points) to 1.8 min (180 atoms, 4 k-points) on 16 vCPUs (AMD EPYC), summing to 37 min.", "PBEsol+U single point (36 atoms, 24 k-points, spin-polarised): 43 s on 4 vCPUs (AMD EPYC).", "PBEsol+U single point (36 atoms, 112 k-points, spin-polarised): 34 s on 16 vCPUs (AMD EPYC).", "PBEsol+U relaxation (36 atoms, 24 k-points, spin-polarised, 6 steps): 24 s on 16 vCPUs (AMD EPYC).", "PBEsol+U single point with band energies, 2 runs (36 atoms, 112 k-points, spin-polarised): 59 s (bands at 40 k-points) and 71 s (bands at 78 k-points) on 16 vCPUs (AMD EPYC).", "PBEsol+U DFPT permittivity and Born charges with their ground state (36 atoms, 36 k-points, further k-points of its own for the field's response, spin-polarised): 2.2 min on 16 vCPUs (Intel Xeon).", "phono3py and FourPhonon, phonon Boltzmann transport with three-phonon scattering and randomly sampled four-phonon processes, after a fit of force constants to given forces (36 atoms, 147 three-phonon q-points): 11 min on 16 vCPUs (AMD EPYC).", "Together these used 14 vCPU-hours."]}}